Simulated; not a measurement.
{"formula": "Cu2NiPS4", "space_group": "I-4", "property": "electric field gradients and quadrupole couplings", "method": {"name": "r²SCAN", "program": "our DFT code", "known_error": "In our tests on 74 crystals, none a known magnet or with a U, 83 quadrupole couplings lay typically 10% from the measured ones, but small ones can be far off, and in four salts with nearly degenerate d orbitals Fe's Mössbauer splittings were mostly 1.6 to 3 times too large."}, "notes": ["The gradients are for atoms at rest. Vzz is the tensor's principal value of largest size. A coupling is the size of eQVzz/h, for the isotope's tabulated quadrupole moment Q (Stone, IAEA, INDC(NDS)-0833, 2021). A site's number counts its element's sites in the structure's order.", "The gradient at Ni is less sure than the known error says. In our repeats of gradients over 0.3 × 10²¹ V/m² that passed our other checks, our DFT code's and VASP's sizes differed by over a quarter at 17 of 48 sites of Ni and 12 of 44 of Ir, against 4% of all others.", "The gradients are those of the magnetic state, whose order, uneven filling of the orbitals or slight distortion can give a site a gradient or an asymmetry that the structure's symmetry forbids. Where it makes a site's atoms differ, the largest is given. An NQR line leaves out the hyperfine field of that order, which would split it.", "The remaining notes are on the crystal's structure and ground state.", "r²SCAN can choose the wrong magnetic order, or give one to a crystal that really has none."], "caution": "The crystal's structure or ground state is in some doubt; see the notes after the results.", "structure": {"cell": {"a": 5.133, "c": 10.296}, "sites": [["Cu", "2a", 0, 0, 0], ["Cu", "2c", 0, 0.5, 0.25], ["Ni", "2b", 0, 0, 0.5], ["P", "2d", 0, 0.5, 0.75], ["S", "8g", 0.2298, 0.2611, 0.629]], "relaxed_in": "r²SCAN", "starting_structure": "a calculated one from the Alexandria database"}, "values": {"sites": {"Cu1": {"Vzz_1e21_V_per_m2": -1.42, "asymmetry": 0.18, "Vzz_axis": "along c", "isotope": "63Cu", "quadrupole_coupling_size_MHz": 7.54, "highest_NQR_line_MHz": 3.79}, "Cu2": {"Vzz_1e21_V_per_m2": 4.37, "asymmetry": 0.11, "Vzz_axis": "along c", "isotope": "63Cu", "quadrupole_coupling_size_MHz": 23.2, "highest_NQR_line_MHz": 11.6}, "Ni": {"Vzz_1e21_V_per_m2": -13.3, "asymmetry": 0.15, "isotope": "61Ni", "quadrupole_coupling_size_MHz": 52.1, "highest_NQR_line_MHz": 26.1}, "P": {"Vzz_1e21_V_per_m2": -0.57, "asymmetry": 0.06}, "S": {"Vzz_1e21_V_per_m2": 17.5, "asymmetry": 0.05, "isotope": "33S", "quadrupole_coupling_size_MHz": 29.3, "highest_NQR_line_MHz": 14.7}}}, "ground_state": {"method": "r²SCAN", "program": "our DFT code", "energy_above_hull_meV_per_atom": 82, "magnetic_order": "antiferromagnetic"}, "notes_on_the_results": {"notes": ["By Löwdin's projections, Cu1's d orbitals hold 9.77 electrons, and dxy + dx²−y² − (dxz + dyz)/2 − dz² is −0.01, with z along the axis of Vzz; Cu2's d orbitals hold 9.78 electrons, and dxy + dx²−y² − (dxz + dyz)/2 − dz² is +0.02, with z along the axis of Vzz. These counts move charge from anions to cations, so they compare only between sites with like neighbours, and to about 0.03 electron. A positive imbalance makes Vzz more positive, but uneven p orbitals, which aren't counted, often outweigh it.", "The remaining notes are on the crystal's structure and ground state.", "In its magnetic order, a distortion strains the crystal by up to 2.8% and shifts atoms by up to 0.04 Å, which is averaged out in the structure that is given.", "Calculated moments can open a gap as narrow as this crystal's in one that is really a metal, as r²SCAN's do in TaSe₂, though a real gap may also be wider."]}, "run_times": {"this_property": ["Our DFT code, r²SCAN single point with electric field gradients (16 atoms, 144 k-points, spin-polarised): 45 s on 16 vCPUs (Intel Xeon).", "Our DFT code, r²SCAN single point (16 atoms, 144 k-points, spin-polarised): 74 s on 16 vCPUs (Intel Xeon).", "Together these used 32 vCPU-minutes."]}}